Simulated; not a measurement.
{"formula": "Cu2Ga2TeS3", "space_group": "C2", "property": "point defect", "of": {"defect": "Te vacancy"}, "method": {"name": "HSE06 supercell at one k-point, with the atoms held where r²SCAN left them after a search in PBEsol, and corrected for its size", "program": "VASP 6.6.1, with our DFT code for the band gap and the permittivities, and pydefect 0.10.1 for the correction", "known_error": "Seven anion vacancies' levels were 0.5 eV from measured ones on average."}, "notes": ["Charges from +2 to −2 were calculated, in a supercell of 48 atoms whose images lie 10.3 Å apart. There, at one mean-value k-point, away from Γ, VASP relaxed 13 defect structures with PBEsol, and then, with r²SCAN, the best at each charge that the defect held. A relaxation stops, often at its first step in the second functional, once it is predicted to gain under 4 meV more in the first or 8 meV in the second, and that gain is counted. One that runs out of steps may have up to 50 meV left. The size correction (after Kumagai and Oba) uses a static permittivity of 10.7 to 11.6 by axis.", "The remaining notes are on the crystal's structure and ground state.", "r²SCAN puts Cu's and Ag's filled d levels too high, so such a compound's gap is typically 0.6 to 1.1 eV too narrow, and can close."], "caution": "Some of these results are doubtful; see the notes after them.", "values": {"host_band_gap_eV": 1.77, "stable_charges": [2, 0, -1, -2], "further_charges_may_be_stable": true, "transition_levels": [{"charges": "+2/0", "above_valence_band_eV": 0.22, "below_conduction_band_eV": 1.55}, {"charges": "0/-1", "above_valence_band_eV": 1.41, "below_conduction_band_eV": 0.36}, {"charges": "-1/-2", "above_valence_band_eV": 1.54, "below_conduction_band_eV": 0.23}]}, "structure": {"cell": {"a": 12.141, "b": 5.484, "c": 5.513, "beta": 116.31}, "sites": [["Cu", "4c", 0.1382, 0, 0.8629], ["Ga", "4c", 0.1301, 0.5417, 0.3961], ["Te", "2a", 0, 0.2593, 0], ["S", "2b", 0, 0.78, 0.5], ["S", "4c", 0.25, 0.2769, 0.746]], "relaxed_in": "r²SCAN", "starting_structure": "a calculated one from the Open Quantum Materials Database"}, "ground_state": {"method": "r²SCAN", "program": "our DFT code", "energy_above_hull_meV_per_atom": 42, "magnetic_order": "none"}, "notes_on_the_results": {"notes": ["VASP then ran HSE06 on five of the defect's structures and on the perfect cell, with the atoms held. Those are the states that were stable in r²SCAN or might become so, and the hybrid hasn't tested any other charge. The valence-band top is the perfect cell's highest level, moved by r²SCAN's step from its k-point to the true top, and the gap of 1.8 eV is HSE06's by our DFT code. These values leave out spin–orbit coupling, which narrows the ground state's gap by 0.02 eV.", "As the Fermi level rises through the gap, the defect's charge goes from +2 to 0, then −1, then −2. (+2/0) lies 0.22 eV above the valence-band top and 1.55 eV below the conduction-band bottom. It takes more than one electron at once (negative U), and there the charge +1 lies 0.86 eV higher. (0/−1) lies 1.41 eV above the valence-band top and 0.36 eV below the conduction-band bottom. (−1/−2) lies 1.54 eV above the valence-band top and 0.23 eV below the conduction-band bottom.", "Counting from the valence-band top, the study from r²SCAN's energies, in the same gap, has (+2/0) at 0.31 eV; (0/−1) at 1.40 eV; (−1/−2) at 1.62 eV.", "At a charge of +2, its 2 nearest Cu (at first 2.56 Å away) move about 0.3 Å outwards, and its 2 nearest Ga (at first 2.57 Å away) move about 0.75 Å outwards. At a charge of 0, its 2 nearest Cu (at first 2.56 Å away) move about 0.25 Å outwards, and its 2 nearest Ga (at first 2.57 Å away) move about 0.55 Å inwards. At a charge of −1, with one unpaired electron and 50% of the atoms' spin on two Ga, its 2 nearest Cu (at first 2.56 Å away) move about 0.2 Å outwards, and its 2 nearest Ga (at first 2.57 Å away) move about 0.65 Å inwards. At a charge of −2, its 2 nearest Cu (at first 2.56 Å away) move about 0.15 Å outwards, and its 2 nearest Ga (at first 2.57 Å away) move about 0.75 Å inwards.", "That near the valence-band top, and at so high a charge, (+2/0) may not lie in the gap at all, given the error of the correction for the cell's size. That near the conduction-band bottom, and at so high a charge, (−1/−2) may not lie in the gap at all, given the error of the correction for the cell's size.", "The study in r²SCAN has these doubts, which the hybrid hasn't tested. With the Fermi level at the conduction-band bottom, S on Te's site and a distant vacancy of S together cost 0.5 eV less, so there this vacancy may turn into such a pair.", "The charge −1 is stable by only 0.07 eV, which is within this method's error, so it may not be stable at all."]}, "run_times": {"this_property": ["Our DFT code, r²SCAN single point (8 atoms, 60 k-points): 8 s on 4 vCPUs (AMD EPYC).", "Our DFT code, HSE06 single point with band energies (8 atoms, 5×5×5 k-mesh, bands at 3 k-points): 2.5 min on 16 vCPUs (AMD EPYC).", "Our DFT code, r²SCAN single point with band energies (8 atoms, 128 k-points, bands at 4 k-points): 13 s on 4 vCPUs (AMD EPYC).", "Our DFT code, r²SCAN DFPT Γ-point phonons, permittivity and Born charges with their ground state (8 atoms, 128 k-points, 432-point k-mesh for the density and further k-points of its own for the field's response): 2.4 min on 16 vCPUs (AMD EPYC).", "pydefect, finite-size charge corrections, 20 runs: 2 to 3 s each on 4 vCPUs (AMD EPYC), summing to 46 s.", "Its runs, timed or not, include those on the perfect crystal, and the semilocal search for the defect's structures."]}}